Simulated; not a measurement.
{"conductor": "NiAl (CsCl type)", "grain_boundary": "asymmetric 61.9° boundary (1 -5 5)/(-7 -1 1) (Σ17)", "series": ["Asymmetric high-angle grain boundaries in NiAl (CsCl type)", "The asymmetric 61.9° boundary (1 -5 5)/(-7 -1 1) (Σ17) in cubic conductors"], "method_of_the_energies": "Plane-wave PAW DFT in our DFT code, at 0 K, without vibrations or spin–orbit coupling. The periodic cell has 296 atoms, and two boundaries about 15 Å apart, which an inversion makes alike. r²SCAN relaxed its atoms (to 0.015 eV/Å, on a coarser mesh, and without the program's test for saddles) and its third vector. The energies are single points on a mesh of 18 k-points in the whole zone, in a single layer along the normal, with a Gaussian smearing of 0.15 eV extrapolated to none, and with the search for lower electronic states on. Those in PBEsol and RPBE are on r²SCAN's structures, scaled evenly to each method's own bulk volume. The plane waves fade out smoothly around 480 eV in r²SCAN, 450 eV in PBEsol and 450 eV in RPBE. The boundary's energy is the excess over the perfect crystal, on the same k-points in the plane, so that much of their error cancels.", "method_of_the_resistance": "Landauer transmission at zero bias between two semi-infinite perfect crystals, from plane-wave PAW DFT in our DFT code, in r²SCAN, PBEsol and LAK (the meta-GGA of Lebeda, Aschebrock and Kümmel), all on one structure. The junction's potential comes from a slab of 450 atoms, with about 15 Å or more of each crystal, k-points that span 38 Å or more, a Gaussian smearing of 0.1 eV and no search for lower electronic states. Each crystal's potential comes from a bulk run of its own. The plane waves fade out smoothly around 480 eV in r²SCAN, 360 eV in PBEsol and 570 eV in LAK. The conductance per area, G, is averaged over the electrons' energies at 300 K, with the atoms at rest, and is summed over 50 inequivalent k-points in r²SCAN, on a fixed mesh of 12×8. With G₁ and G₂ the perfect crystals' ballistic conductances, the specific resistance is 1/G − (1/G₁ + 1/G₂)/2, a formula that takes the arriving electrons' directions to be randomised. 1 fΩ m² is 10⁻¹⁵ Ω m². The junction is one boundary of the periodic cell, cut midway to the next on each side, and not relaxed again. The program's second, refined self-consistent run was left out.", "structure_found_by": "Learned potentials only proposed the structures. 4 independent searches, and one more from their best, made 15,406 trials on the learned NEP89 and PET-MAD-XS, many with annealing, that varied the grains' slide and the boundary's number of atoms, and exchanged unlike atoms, at the crystal's own composition. The learned PET-MAD ranked the best, and another learned potential annealed the lowest again. r²SCAN relaxed 16 candidates, and this is the lowest that ended soundly, as the relaxation's mesh ranked them. No larger repeat was tried, and the search kept the boundary to a layer about 10 Å thick.", "tests": "These tests began from our usual meshes, which have a single layer of k-points along the normal. We tested one randomly drawn high-angle boundary in each of nine conductors, in r²SCAN. Grains about 1.7 times as thick changed the energy by at most 3%. Outside MoSi2, they changed the resistance by 4% in Cu and by under 2% in the rest. In six, 18 Å of each crystal in place of 11, and a finer sum over k-points, each changed the resistance by under 1%. MoSi2's changed by 7% with a longer slab and by 2% with a finer sum. Searches twice as long, from other seeds, changed the energy by at most 1.9% for eight boundaries in elemental metals and eight in compounds, but two of their resistances by 5 and 9%. For one boundary each in CoAl, RhAl, IrAl, NiSi and NiSi2, 22 Å of each crystal in place of 15 changed the resistance by at most 0.4%, though a crystal's potential had strayed by up to 0.5 eV. On 15 ordered grain boundaries in 11 conductors, 25 Å of each crystal in the slab changed the resistance by at most 0.5%. As a second code, SIESTA with TBtrans repeated 21 of our smaller general boundaries and faults in PBEsol, on the same structures and by the same formula. Of those, 9 had guests, and all were drawn at random. Our DFT code's whole resistance differed from SIESTA's by a median 0.9%, and by at most 19%.", "lab_check": "We found no usable measurement of the resistance of a boundary or fault in such a compound. On elemental metals' clean boundaries this method missed its lab check, as in earlier studies, since real polycrystals resisted up to several times as much. These energies haven't been compared with measurements.", "geometry": {"chosen": "At random, from the boundaries with unlike planes on the two sides that fit a small periodic cell, are turned by over 15° and lie over 10° from a symmetric one, leaving out those near Σ3 to Σ11. It stands for a general boundary, but isn't a draw from a real film's.", "lower grain": {"plane": "(1 -5 5)", "along_x": "[0 -1 -1]"}, "upper grain": {"plane": "(-7 -1 1)", "along_x": "[0 -1 -1]"}, "disorientation_deg": 61.9, "that_smallest_equivalent_rotation's_axis_from_the_boundary's_normal_deg": 37, "sigma": 17, "largest_strain_of_either_grain_in_the_plane_percent": 0.0, "r²SCAN_lattice_constants_A": [2.864, 2.864, 2.864]}, "energy_J_m2": {"r²SCAN": 1.22, "PBEsol": 1.12, "RPBE": 1.0}, "resistance": {"r²SCAN": {"specific_resistance_fOhm_m2": 0.752, "conductance_per_fOhm_m2": 0.5744, "perfect_crystal's_ballistic_conductance_per_fOhm_m2": {"lower grain": 1.04, "upper grain": 0.987}, "percent_of_channels_reflected": {"lower grain": 44.5, "upper grain": 41.8}, "percent_that_must_reflect_for_want_of_a_channel_at_the_same_wavevector_of_this_cell": {"lower grain": 7.0, "upper grain": 2.0}, "change_in_the_resistance_on_every_other_k_point_percent": -0.7}, "PBEsol": {"specific_resistance_fOhm_m2": 0.721, "conductance_per_fOhm_m2": 0.5864, "perfect_crystal's_ballistic_conductance_per_fOhm_m2": {"lower grain": 1.04, "upper grain": 0.994}, "percent_of_channels_reflected": {"lower grain": 43.6, "upper grain": 41.0}, "percent_that_must_reflect_for_want_of_a_channel_at_the_same_wavevector_of_this_cell": {"lower grain": 7.0, "upper grain": 2.0}, "change_in_the_resistance_on_every_other_k_point_percent": -0.7}, "LAK": {"specific_resistance_fOhm_m2": 0.792, "conductance_per_fOhm_m2": 0.5608, "perfect_crystal's_ballistic_conductance_per_fOhm_m2": {"lower grain": 1.04, "upper grain": 0.983}, "percent_of_channels_reflected": {"lower grain": 45.9, "upper grain": 42.9}, "percent_that_must_reflect_for_want_of_a_channel_at_the_same_wavevector_of_this_cell": {"lower grain": 7.0, "upper grain": 2.0}, "change_in_the_resistance_on_every_other_k_point_percent": -0.5}}, "its_range_across_methods_as_percent_of_their_mean": 9.3, "resistivity_that_one_such_boundary_across_a_line_every_10_nm_would_add_uOhm_cm": {"r²SCAN": 7.52, "PBEsol": 7.21, "LAK": 7.92}, "resistance_over_that_of_a_wall_that_scatters_every_electron_at_random": {"r²SCAN": 0.76, "PBEsol": 0.73, "LAK": 0.8}, "copper_by_the_same_methods": {"of": "the same boundary", "specific_resistance_fOhm_m2": {"r²SCAN": 0.145, "PBEsol": 0.145, "LAK": 0.148}, "this_one's_over_that": {"r²SCAN": 5.2, "PBEsol": 5.0, "LAK": 5.4}}, "another_form_of_this_boundary": {"about": "In r²SCAN, the next form, as the relaxation's mesh ranked them.", "energy_J_m2": 1.24, "specific_resistance_fOhm_m2": 0.724}, "the_boundary": {"about": "In r²SCAN, against the perfect crystal with as many atoms. An atom is disturbed if its dozen or so nearest neighbours lie, as a root mean square, over 0.25 Å from their places on either side, where one of the wrong element counts as missing.", "repeat's_area_A2": 117.1, "excess_volume_A3_per_A2": 0.4, "disturbed_atoms_per_nm2": 46.1, "thickness_of_their_layer_A": 6.6, "change_in_pairs_within_2.67_A_per_nm2": {"Al–Al": 1.7, "Al–Ni": -22.2, "Ni–Ni": 15.4}, "shortest_distances_A": {"Al–Al": {"here": 2.66, "in_the_bulk": 2.86}, "Al–Ni": {"here": 2.29, "in_the_bulk": 2.48}, "Ni–Ni": {"here": 2.32, "in_the_bulk": 2.86}}, "roomiest_hole's_distance_to_its_atoms_A": {"here": 2.08, "in_the_bulk": 1.6}}, "structure": {"repeat_in_the_plane_A": [[8.0999, 0.0, 0.0], [2.025, 14.4613, 0.0]], "lower_crystal": {"fills_the_heights_below_A": -0.1, "vectors_A": [[-4.05, 0.0, 0.0], [-2.025, -14.4613, 0.0], [0.0, 2.8355, 0.401]], "atoms_A": [["Ni", 0.0, 0.0, 0.0], ["Al", -2.025, 1.418, 0.201]]}, "atoms_between_A": [["Ni", 0.0, 0.0, 0.0], ["Ni", 4.05, 0.0, 0.0], ["Al", 6.075, 1.38, 0.208], ["Al", 2.025, 1.38, 0.208], ["Ni", 4.05, 2.765, 0.364], ["Ni", 8.1, 2.765, 0.364], ["Al", 6.075, 4.218, 0.607], ["Al", 2.025, 4.218, 0.607], ["Ni", 4.051, 5.669, 0.847], ["Ni", 8.101, 5.669, 0.847], ["Al", 6.075, 7.104, 0.998], ["Al", 2.025, 7.104, 0.998], ["Ni", 4.05, 8.528, 1.192], ["Ni", 8.1, 8.528, 1.192], ["Al", 2.025, 9.93, 1.348], ["Al", 6.075, 9.93, 1.348], ["Ni", 4.05, 11.37, 1.599], ["Ni", 8.1, 11.37, 1.599], ["Al", 2.025, 12.81, 1.811], ["Al", 6.075, 12.81, 1.811], ["Ni", 4.049, 14.196, 2.092], ["Ni", 8.099, 14.196, 2.092], ["Al", 4.049, 1.111, 2.283], ["Al", 8.099, 1.111, 2.283], ["Ni", 2.025, 2.479, 2.438], ["Ni", 6.075, 2.479, 2.438], ["Al", 4.05, 3.882, 2.528], ["Al", 8.1, 3.882, 2.528], ["Ni", 6.074, 5.372, 2.779], ["Ni", 2.024, 5.372, 2.779], ["Al", 8.099, 6.869, 2.987], ["Al", 4.049, 6.869, 2.987], ["Ni", 6.074, 8.303, 3.22], ["Ni", 2.024, 8.303, 3.22], ["Al", 4.048, 9.712, 3.405], ["Al", 8.098, 9.712, 3.405], ["Ni", 2.023, 11.079, 3.48], ["Ni", 6.073, 11.079, 3.48], ["Al", 8.098, 12.41, 3.83], ["Al", 4.048, 12.41, 3.83], ["Ni", 2.023, 13.833, 4.099], ["Ni", 6.073, 13.833, 4.099], ["Al", 6.073, 0.841, 4.363], ["Al", 2.023, 0.841, 4.363], ["Ni", 8.096, 5.047, 4.523], ["Ni", 4.046, 5.047, 4.523], ["Ni", 8.097, 2.311, 4.559], ["Ni", 4.047, 2.31, 4.559], ["Al", 6.072, 3.725, 4.621], ["Al", 2.022, 3.725, 4.621], ["Al", 6.074, 6.547, 4.982], ["Al", 2.024, 6.547, 4.982], ["Ni", 8.099, 8.121, 5.115], ["Ni", 4.049, 8.121, 5.116], ["Al", 6.074, 9.411, 5.42], ["Al", 2.024, 9.411, 5.42], ["Al", 6.073, 12.061, 5.846], ["Al", 2.023, 12.061, 5.846], ["Ni", 8.097, 13.371, 5.946], ["Ni", 4.047, 13.371, 5.946], ["Al", 8.097, 0.485, 6.322], ["Al", 4.048, 0.485, 6.322], ["Ni", 6.072, 2.204, 6.473], ["Ni", 2.022, 2.204, 6.473], ["Ni", 4.049, 10.587, 6.502], ["Ni", 8.099, 10.587, 6.502], ["Ni", 4.051, 6.213, 6.53], ["Ni", 8.1, 6.213, 6.53], ["Al", 4.047, 3.822, 6.69], ["Al", 8.097, 3.823, 6.691], ["Al", 6.076, 6.326, 7.634], ["Al", 2.025, 6.325, 7.634], ["Al", 4.05, 8.353, 7.658], ["Al", 8.1, 8.353, 7.658], ["Ni", 2.023, 0.26, 7.895], ["Ni", 6.073, 0.26, 7.895], ["Al", 6.074, 10.312, 8.094], ["Al", 2.024, 10.312, 8.094], ["Ni", 8.096, 2.017, 8.195], ["Ni", 4.046, 2.017, 8.196], ["Al", 8.098, 12.328, 8.326], ["Al", 4.048, 12.328, 8.326], ["Ni", 2.021, 3.997, 8.404], ["Ni", 6.071, 3.998, 8.404], ["Ni", 8.1, 6.022, 8.955], ["Ni", 4.05, 6.022, 8.955], ["Al", 2.023, 14.214, 9.054], ["Al", 6.073, 14.214, 9.054], ["Ni", 2.025, 8.1, 9.262], ["Ni", 6.075, 8.1, 9.262], ["Ni", 4.049, 10.068, 9.496], ["Ni", 8.099, 10.068, 9.496], ["Al", 6.072, 1.866, 9.531], ["Al", 2.022, 1.866, 9.531], ["Al", 8.097, 3.789, 9.846], ["Al", 4.047, 3.789, 9.847], ["Ni", 2.022, 11.972, 9.96], ["Ni", 6.072, 11.972, 9.96], ["Al", 6.074, 5.754, 10.272], ["Al", 2.024, 5.754, 10.272], ["Ni", 4.047, 13.944, 10.411], ["Ni", 8.097, 13.944, 10.411], ["Al", 8.1, 7.794, 10.604], ["Al", 4.05, 7.794, 10.604], ["Ni", 8.097, 1.523, 10.89], ["Ni", 4.048, 1.523, 10.89], ["Al", 2.023, 9.766, 10.99], ["Al", 6.073, 9.766, 10.99], ["Ni", 2.022, 3.519, 11.295], ["Ni", 6.072, 3.519, 11.295], ["Al", 8.097, 11.709, 11.361], ["Al", 4.047, 11.709, 11.361], ["Ni", 8.099, 5.505, 11.623], ["Ni", 4.049, 5.505, 11.623], ["Al", 6.072, 13.688, 11.813], ["Al", 2.022, 13.688, 11.813], ["Ni", 6.075, 7.514, 12.01], ["Ni", 2.025, 7.514, 12.01], ["Al", 2.023, 1.223, 12.251], ["Al", 6.073, 1.223, 12.251], ["Ni", 8.097, 9.472, 12.405], ["Ni", 4.048, 9.472, 12.405], ["Al", 8.098, 3.237, 12.666], ["Al", 4.048, 3.237, 12.666], ["Ni", 6.072, 11.433, 12.784], ["Ni", 2.022, 11.433, 12.784], ["Al", 2.024, 5.235, 13.056], ["Al", 6.074, 5.235, 13.056], ["Ni", 8.098, 13.408, 13.177], ["Ni", 4.048, 13.408, 13.177], ["Al", 8.099, 7.208, 13.431], ["Al", 4.049, 7.208, 13.431], ["Ni", 8.098, 0.951, 13.619], ["Ni", 4.048, 0.951, 13.619], ["Al", 6.073, 9.183, 13.825], ["Al", 2.023, 9.183, 13.825], ["Ni", 6.073, 2.952, 14.056], ["Ni", 2.023, 2.952, 14.056], ["Al", 4.047, 11.158, 14.216], ["Al", 8.097, 11.158, 14.216], ["Ni", 4.048, 4.945, 14.441], ["Ni", 8.098, 4.945, 14.441], ["Al", 6.073, 13.131, 14.613], ["Al", 2.023, 13.131, 14.613], ["Ni", 6.075, 6.927, 14.843], ["Ni", 2.025, 6.926, 14.843], ["Al", 2.023, 0.66, 15.023], ["Al", 6.073, 0.66, 15.023], ["Ni", 4.048, 8.894, 15.237], ["Ni", 8.098, 8.894, 15.237]], "upper_crystal": {"fills_the_heights_above_A": 15.337, "vectors_A": [[-4.05, 0.0, 0.0], [-2.025, -14.4613, 0.0], [2.025, 1.9849, 0.401]], "atoms_A": [["Ni", 4.048, 8.894, 15.237], ["Al", 2.023, 9.177, 13.833]]}}, "run_times": ["r²SCAN relaxation of the bulk, in our DFT code (2 atoms): 6 s on 16 vCPUs (AMD EPYC).", "search for the boundary's low forms, on the learned potentials NEP89, PET-MAD-XS and PET-MAD, 5 runs: 7,272 to 7,440 s each on 32 vCPUs (AMD EPYC, Intel Xeon).", "anneals by molecular dynamics, and relaxations with a learned potential, and not DFT, 3 runs (296 to 332 atoms): 387 to 412 s each on one shared H100.", "r²SCAN relaxation of a form of the boundary, in our DFT code, 16 runs (288 to 332 atoms): 12 to 26 s each on one H100.", "r²SCAN single points of the grains' perfect crystals, in our DFT code, 2 runs (2 atoms): 8 to 15 s each on one H200.", "r²SCAN single point of the bicrystal, in our DFT code, 2 runs (296 to 332 atoms): 72 to 80 s each on one H100.", "PBEsol relaxation of the bulk, in our DFT code (2 atoms): 6 s on 16 vCPUs (AMD EPYC).", "PBEsol single point of the bicrystal, in our DFT code (296 atoms): 30 s on one H100.", "PBEsol single points of the grains' perfect crystals, in our DFT code (2 atoms): 13 s on one H100.", "RPBE relaxation of the bulk, in our DFT code (2 atoms): 6 s on 16 vCPUs (AMD EPYC).", "RPBE single point of the bicrystal, in our DFT code (296 atoms): 31 s on one H100.", "RPBE single points of the grains' perfect crystals, in our DFT code (2 atoms): 13 s on one H100.", "r²SCAN transmission in our DFT code, 2 runs (450 to 468 atoms): 252 to 265 s each on one H100.", "PBEsol transmission in our DFT code (450 atoms): 218 s on one H100.", "LAK transmission in our DFT code (450 atoms): 326 s on one H100."]}